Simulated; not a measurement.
{"formula": "In5GaF8", "space_group": "I-4", "property": "dielectric response", "method": {"name": "r²SCAN perturbation theory, at 0 K", "program": "dft", "known_error": "In our tests against measurements, in r²SCAN, electronic permittivities of main-group and closed-shell compounds were typically 4% too high (65 crystals)."}, "notes": ["The indices and the reflectance, at normal incidence, hold well below the gap and above the vibrations, and the polarisability is by Clausius and Mossotti's relation. A single permittivity is a mean over directions, and the single index and the reflectance follow from the mean electronic permittivity. The principal indices are listed lowest first, and the birefringence is their spread.", "Tensors have x along a and y in the plane of a and b, and a Born tensor is that of the atom at its site's listed position, with a row for each direction of the field. An element's sites are numbered in the structure's order.", "The listed frequencies are harmonic, at Γ and transverse, with each degenerate set given once, and a negative one is imaginary. Stability away from Γ wasn't calculated.", "The remaining notes are on the crystal's structure and ground state.", "The gap of a halide in r²SCAN is typically 25 to 35% too narrow, by our tests."], "caution": "Some of these results are doubtful; see the notes after them.", "values": {"static_permittivity": null, "electronic_permittivity": 4.32, "ionic_permittivity": null, "refractive_index": 2.08, "principal_refractive_indices": [2.072, 2.083, 2.083], "birefringence": 0.01, "reflectance_below_the_gap": 0.123, "electronic_polarisability_Å3_per_formula_unit": 35.0, "static_permittivity_tensor": null, "electronic_permittivity_tensor": [[4.34, 0, 0], [0, 4.34, 0], [0, 0, 4.29]], "born_charges_e": [{"site": "In1", "mean": 1.98, "tensor": [[2.0, -0.04, 0], [0.04, 2.0, 0], [0, 0, 1.96]]}, {"site": "In2", "mean": 2.0, "tensor": [[1.26, -0.04, 0.05], [-0.12, 2.79, 1.28], [0.06, 1.25, 1.95]]}, {"site": "Ga", "mean": 3.23, "tensor": [[3.21, -0.04, 0], [0.04, 3.21, 0], [0, 0, 3.26]]}, {"site": "F1", "mean": -1.98, "tensor": [[-2.31, -0.14, 0.02], [-0.04, -1.64, -0.47], [0.02, -0.47, -1.98]]}, {"site": "F2", "mean": -1.33, "tensor": [[-1.26, 0.09, 0.21], [0.03, -1.44, -0.29], [0.22, -0.3, -1.28]]}], "infrared_active_frequencies_cm-1": [-28, 31, 45, 50, 51, 58, 80, 94, 96, 147, 153, 172, 175, 186, 194, 201, 217, 217, 605, 612], "permittivity_that_each_adds": null, "other_optical_frequencies_cm-1": [29, 56, 78, 139, 150, 159, 199, 288, 601], "highest_polar_longitudinal_frequency_cm-1": 623}, "structure": {"cell": {"a": 7.323, "c": 10.393}, "sites": [["In", "2a", 0, 0, 0], ["In", "8g", 0.0167, 0.2429, 0.6229], ["Ga", "2c", 0, 0.5, 0.25], ["F", "8g", 0.0144, 0.3103, 0.8444], ["F", "8g", 0.0713, 0.313, 0.1532]], "relaxed_in": "r²SCAN", "starting_structure": "a calculated one from the Alexandria database"}, "ground_state": {"method": "r²SCAN", "program": "dft", "energy_above_hull_meV_per_atom": 87, "magnetic_order": "none"}, "notes_on_the_results": {"notes": ["The static permittivity is too unsure to count as a result. A vibration at Γ is imaginary, at 28i cm⁻¹, so in r²SCAN the crystal would distort, unless zero-point motion or heat holds it. The ions' response holds only at a minimum. From the electrons and the real vibrations alone, the static permittivity would be 21.1 in the plane of a and b and 20.1 along c, with a mean of 20.8. That leaves out a polar vibration that came out imaginary or at zero, so a real crystal's value may be far higher for a field along that vibration's dipole.", "The lowest optical vibration's kinetic energy is 67% F and 29% In, and the highest one's 74% F and 26% Ga.", "By site, the lowest vibration's kinetic energy is 61% F2 and 29% In2."]}, "run_times": {"this_property": ["r²SCAN DFPT Γ-point phonons, permittivity and Born charges with their ground state (14 atoms, 4×4×4 k-mesh, further k-points of its own for the field's response): 2.4 min on 16 vCPUs (AMD EPYC)."]}}